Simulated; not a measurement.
{"formula": "CaCuRhF6", "space_group": "P4_2nm", "property": "orbital make-up of the electronic states", "method": {"name": "r²SCAN, with Löwdin's projections of the states", "program": "our DFT code", "known_error": "In our tests on 61 crystals, our DFT code and VASP agreed within 0.05 eV on a centre and 1 point on a share nine times in ten, but another choice of orbitals often changes a share by 10 to 60% of itself, and typically moves a centre by 0.1 eV, or by 0.3 for an early metal's d and 0.7 for a metal's p."}, "notes": ["Our DFT code projects the states on free atoms' orbitals, made orthogonal by Löwdin's method, and our own script averages over energy, so counts and shares are approximate.", "A shell's centre is the mean energy of the middle 80% of its filled states, over all its element's atoms, and its marks are the means around their 10% and 90% points. Its count includes its share of the bonds, so a formally empty shell has one too.", "What a shell has below the lowest energy that is counted, as in the 2s bands of N, O and F, is left out, so its count can be short.", "Energies are from the valence-band top, and states are counted down to −12 eV. A shell may have gaps between its marks, so its centre is a mean and needn't be a level. Weight in a distant band can pull a mark far out, and the centre too.", "The shares of the highest filled and the lowest empty state are means over any states that are degenerate with them. Those within 0.3 eV can differ, since a flatter band nearby can outweigh that state.", "The rest of the states lies in shells that aren't named, such as most elements' outer s, or in no orbital, as between the atoms. Most metals' empty p shells aren't projected on, so their neighbours' counts and shares take in part of that weight.", "The empty d shell of Ca is projected on for the shares, and not for the counts.", "The d shell of Ca is wide enough to take in part of the neighbours' states, so its weight in the filled states can be too high.", "The remaining notes are on the crystal's structure and ground state.", "r²SCAN puts Cu's and Ag's filled d levels too high, so such a compound's gap is typically 1 to 2 eV too narrow, and can close."], "values": {"filled_shells": {"Cu 3d": {"electrons_per_atom": 9.7, "centre_eV": -0.55, "lower_mark_eV": -1.8, "upper_mark_eV": -0.1}, "Rh 4d": {"electrons_per_atom": 7.2, "centre_eV": -2.92, "lower_mark_eV": -7.5, "upper_mark_eV": -1.4}, "F 2p": {"electrons_per_atom": 5.7, "centre_eV": -6.08, "lower_mark_eV": -7.5, "upper_mark_eV": -4.6}}, "shares_within_0.3_eV_of_the_valence_band_top_percent": {"Cu 3d": 83, "F 2p": 8, "Rh 4d": 6, "the rest": 2}, "shares_within_0.3_eV_of_the_conduction_band_bottom_percent": {"Rh 4d": 66, "F 2p": 23, "Cu 3d": 4, "Ca 3d": 1, "the rest": 6}, "shares_of_the_highest_filled_state_percent": {"Cu 3d": 83, "F 2p": 9, "Rh 4d": 4, "the rest": 3}, "shares_of_the_lowest_empty_state_percent": {"Rh 4d": 68, "F 2p": 19, "Cu 3d": 3, "Ca 3d": 2, "the rest": 10}}, "structure": {"cell": {"a": 4.928, "c": 9.941}, "sites": [["Ca", "2a", 0, 0, 0], ["Cu", "2a", 0, 0, 0.3288], ["Rh", "2a", 0, 0, 0.6678], ["F", "4c", 0.1813, 0.1813, 0.5086], ["F", "4c", 0.1981, 0.1981, 0.8174], ["F", "4c", 0.21, 0.21, 0.1728]], "relaxed_in": "r²SCAN", "starting_structure": "a calculated one from the Alexandria database"}, "ground_state": {"method": "r²SCAN", "program": "our DFT code", "energy_above_hull_meV_per_atom": 128, "magnetic_order": "none"}, "run_times": {"this_property": ["Our DFT code, r²SCAN single point with density of states, 2 runs (18 atoms, 108 k-points, 726-point k-mesh for the density of states): 28 to 29 s each on 16 vCPUs (AMD EPYC).", "Of these, the runs added for the analysis of the shells (methods run: r²SCAN) used 7.5 vCPU-minutes.", "Of these, the runs added for the analysis of the band edges (methods run: r²SCAN) used 7.7 vCPU-minutes.", "A calculation may also rest on runs that weren't added for it."]}}